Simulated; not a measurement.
{"formula": "UWB4", "space_group": "Pbam", "property": "Bader charges", "method": {"name": "r²SCAN, with Bader's analysis of the density", "program": "our DFT code", "known_error": "In our tests on over 100 crystals, our DFT code's and VASP's mean charges of an element differed by 0.01 e in the median, and by about 0.3 e at most, in perchlorates, where our DFT code's match a calculation with all the electrons."}, "notes": ["Sites are numbered by element in the order of the structure's list, and are given only where an element's atoms differ by 0.05 e or more.", "A Bader charge is not an oxidation state: in a salt it's usually smaller, and in an alloy it also counts how the atoms share the space.", "Our own script averages the atoms' charges, and gives any maximum of the density on a bond between two like atoms of a non-metal or metalloid to those atoms.", "Electrons between the atoms, as in an electride, count as an atom's unless the density has a maximum there.", "The values leave out spin–orbit coupling.", "The remaining notes are on the crystal's structure and ground state.", "A partly filled 5f shell has several states in r²SCAN, and a calculation can end in one that is up to 0.1 eV per atom above the lowest, with another gap and another ranking of the magnetic orders. In our tests, r²SCAN's volumes for metals with moments on uranium ran from 4% too small to 7% too large.", "DFT can miss strong correlation in the 5f bands of uranium, so the real states at the Fermi level may be quite different.", "r²SCAN can give a metal moments that are too large, or that the real one lacks, and can choose the wrong order."], "caution": "The crystal's structure or ground state is in some doubt; see the notes after the results.", "structure": {"cell": {"a": 5.976, "b": 11.595, "c": 3.664}, "sites": [["U", "4g", 0.1277, 0.1501, 0], ["W", "4g", 0.1341, 0.4104, 0], ["B", "4h", 0.0258, 0.6928, 0.5], ["B", "4h", 0.1159, 0.5472, 0.5], ["B", "4h", 0.1331, 0.967, 0.5], ["B", "4h", 0.2119, 0.8118, 0.5]], "relaxed_in": "r²SCAN", "starting_structure": "a calculated one from the Materials Project"}, "values": {"mean_charges_e": {"U": 1.62, "W": 0.79, "B": -0.6}, "charges_of_unlike_sites_e": {"B1": -0.57, "B2": -0.65, "B3": -0.56, "B4": -0.63}, "mean_basin_volumes_Å3": {"U": 17.1, "W": 13.2, "B": 8.3}}, "ground_state": {"method": "r²SCAN", "program": "our DFT code", "energy_above_hull_meV_per_atom": 0, "magnetic_order": "antiferromagnetic"}, "notes_on_the_results": {"notes": ["The remaining notes are on the crystal's structure and ground state.", "The ground state's moments on uranium are the spins alone, without the orbital moments that spin–orbit coupling brings. The real moments on uranium, and their order, may be quite different, and in many such metals they vanish."]}, "run_times": {"this_property": ["Our DFT code, r²SCAN single point with Bader charges (48 atoms, 180 k-points, spin-polarised): 2.4 min on 16 vCPUs (AMD EPYC)."]}}